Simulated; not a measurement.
{"formula": "Ta2AlC", "space_group": "P6_3/mmc", "property": "the optical frequencies, with the atoms that move in each", "method": {"name": "lattice dynamics at Γ, starting from the crystal as relaxed in vdW-DF-cx", "program": "VASP 6.6.1", "run_in": "vdW-DF-cx", "as_run": ["VASP calculated the vibrations at Γ from displacements in vdW-DF-cx, for the relaxed crystal."], "in_general": "The harmonic frequencies at the zone centre of the primitive cell are calculated in the ground state's own method and magnetic order, for a metal or an insulator. They leave out the longitudinal shift, anharmonicity and the rest of the zone, so they can't show that a crystal is stable. Against 15 or more crystals' measurements, r²SCAN's and HSE06's highest frequency was typically 2 or 3% off, more if soft. Our DFT code gives the force constants, or VASP the forces on displaced atoms, from which our own scripts take them. The scripts impose the crystal's symmetry and the acoustic sum rule, and find the modes."}, "notes": ["VASP calculated the vibrations at Γ from displacements in vdW-DF-cx, for the relaxed crystal."], "structure": {"cell": {"a": 3.073, "c": 13.885}, "sites": [["Ta", "4f", "1/3", "2/3", 0.5902], ["Al", "2c", "1/3", "2/3", 0.25], ["C", "2a", 0, 0, 0]], "relaxed_in": "vdW-DF-cx", "starting_structure": "a calculated one from the Materials Project"}, "values": {"lowest_optical_vibration_at_Γ_in_cm⁻¹": 64, "highest_vibration_at_Γ_without_the_longitudinal_shift_in_cm⁻¹": 677}, "notes_on_the_results": {"notes": ["Optical vibrations at Γ in cm⁻¹, each with the element that has the largest share of its kinetic energy: 64 (×2, 97% Ta), 95 (97% Ta), 118 (×2, 88% Ta), 133 (×2, 100% Ta), 168 (94% Ta), 188 (×2, 93% Al), 189 (×2, 88% Al), 196 (100% Ta), 339 (94% Al), 354 (93% Al), 652 (97% C), 653 (97% C), 677 (×2, 97% C), 677 (×2, 97% C).", "Each element's frequency in cm⁻¹, if one of its atoms moved in every primitive cell, all in step, with the other atoms held, as a root mean square over sites and directions: Ta 144, Al 244 and C 659. That leaves out the forces between an atom and its own copies, the nearest 3.1 Å away, so an atom that moved alone could be far faster. The root mean square of all the frequencies at Γ, with the three acoustic ones as zero, is 366 cm⁻¹."]}, "run_times": {"this_calculation": ["VASP, vdW-DF-cx forces in one displaced cell for Γ phonons, 5 runs (8 atoms, 1,024 k-points): 2.2 to 6.0 min each on 16 vCPUs, summing to 22 min."]}}